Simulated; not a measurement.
{"material": "amorphous SiO₂/largely crystalline HfO₂ with an oxide layer of Ac, at 10.9×10¹⁴ cations/cm²", "family": "thinner and thicker dipole layers between amorphous silica and largely crystalline hafnia", "design": {"dopant": "Ac", "codopant": null, "share": 50, "cations": 12}, "added_cations_1e14_per_cm2": {"Ac": 10.88}, "method": "Learned potentials made this structure. NEP89 quenched the two films, and PET-MAD relaxed them, and then, with every mass set to 25 u, melted the middle of the stack at 5000 K, held it at 3200 K for 4.5 ps, cooled it to 1400 K in 9 ps and then to 100 K, and relaxed it. r²SCAN at 500 eV (PAW, Γ point, dipole correction) then relaxed it for up to 12 steps, towards 0.12 eV/Å. Atoms tagged 0 stayed where the potentials put them, and those tagged 2 moved as one body. The undoped stacks' and crystalline oxides' values were calculated beforehand in the DFT code, with the same PAW files. A threshold shift is the vacuum step of a blank, which is the same stack with a layer of HfO₂, less this stack's. The blank's layer has as many cations as this one. What HSE06 adds to the blank is taken from a blank with eight. No cell was tested for whether bonds still join the silica to the hafnia.", "check_against_measurements": "At this dose the method failed its check. With La, Al and Y, mean shifts from the blank were 0.37 V off, where predicting no shift gives 0.29, though the three came out in the measured order. From the stack with no layer, which wasn't the check's zero, they were 0.20 V off. The measured values were interpolated or scaled from other doses, and the other elements and quantities are unchecked at this one. No measured shift was compared for Ac.", "limits": "There is no silicon channel, gate metal or fixed charge, and the layer was put at the interface by hand. The potentials have no explicit long-range electrostatics. PET-MAD's energies favour large dipoles more than r²SCAN's do, so it probably exaggerates differences between layers. The slab's free faces can set its gap. The melt's height is fixed by an assumed volume for each oxide, which the added thickness mostly repeats.", "note": "This is one small glass. Its step scatters from glass to glass by 0.6 to 1.2 V, depending on the layer, so only the mean of many is a prediction. A state's shares are as the DFT code divides it among the atoms, and another division would give other shares.", "zero_of_the_shifts": "The blank only adds HfO₂ to HfO₂, which should shift nothing, yet its vacuum step lies 0.41 ± 0.05 V from that of the stack with no layer, for an unknown cause. So the zero of these shifts is unsure by about that much, and those from the blank were mostly more negative than the measured ones.", "threshold_shift_of_all_cells_V": {"mean": -0.761, "standard_error": 0.081, "cells": 127, "mean_from_the_stack_with_no_layer": -0.349}, "r2SCAN": {"vacuum_step_hafnia_less_silica_eV": -2.107, "slab_gap_eV": 3.53, "highest_filled_state_shares": {"O": 0.93, "Si": 0.02, "Hf": 0.0, "Ac": 0.05}, "lowest_empty_state_shares": {"O": 0.4, "Si": 0.0, "Hf": 0.6, "Ac": 0.0}, "threshold_shift_V": 0.302, "largest_force_left_eV_per_angstrom": 0.195, "dopants": {"Ac": {"effective_coordination_number": 5.9, "oxygen_bond_angstrom": 2.545, "share_of_its_oxygens_on_Si": 0.51, "share_of_its_oxygens_on_Hf": 0.49}}, "Si_O_Si_bridges": 38, "oxygens_on_one_Si": 20, "O_O_bonds": 0}, "structure_from_the_learned_potentials": {"cell_angstrom": [10.5, 10.5, 32.0], "elements": "O O Si O O O O Si O O O Si O O O Si O Si Si O O O O O O O Si O Si Si O O O Si O O Si O Si O Si O O O O Si O O Si O Si O O O O Si O O Si O O Si Si O O Si Si O Si Si O O O O Hf O O O O O O O O O Hf Hf O Hf Hf O O Hf O Hf O O O Hf O Hf Hf O O O O O O Hf Hf O O O Hf Hf O O Hf O Hf O O Hf O O O Hf O O O O Hf Hf O Hf O O O Hf O O O O Hf Hf O Ac O Ac Ac Ac Ac Ac Ac O Ac Ac Ac O O O O O O O Ac O O O O Ac O O O O", "tags": "100010011000011001001011001001101010111110011001111100111000010011110011221211122212221211122112112121212221221112121211222212211112221121112121111111111111111111111111111111", "positions_angstrom": [[6.528, 9.139, 10.122], [10.329, 9.98, 5.682], [3.38, 1.358, 6.385], [6.757, 5.049, 8.579], [0.709, 9.304, 10.234], [6.169, 8.656, 5.882], [4.841, 9.188, 8.064], [8.908, 9.371, 14.136], [2.263, 7.135, 10.478], [3.032, 5.545, 5.457], [8.821, 7.913, 5.758], [7.364, 7.682, 6.425], [7.902, 3.769, 6.61], [8.286, 7.211, 10.393], [3.097, 2.207, 10.69], [0.332, 0.782, 6.5], [10.494, 8.426, 7.79], [4.084, 2.089, 9.428], [10.331, 9.633, 8.879], [9.469, 2.91, 8.606], [0.033, 7.011, 11.662], [4.723, 3.605, 9.206], [6.105, 4.35, 11.202], [5.003, 0.736, 9.867], [10.488, 4.592, 6.902], [1.016, 7.548, 5.491], [10.141, 3.665, 9.922], [3.54, 8.05, 6.119], [9.413, 3.357, 7.045], [3.835, 7.131, 10.807], [2.546, 1.315, 13.498], [0.295, 0.471, 8.104], [9.223, 4.594, 15.34], [10.304, 8.426, 6.16], [9.197, 4.749, 10.782], [1.853, 0.997, 6.064], [1.193, 8.076, 11.274], [3.25, 6.108, 14.865], [9.739, 0.749, 16.325], [5.388, 2.073, 13.517], [5.396, 2.367, 15.143], [9.912, 2.078, 6.178], [6.963, 6.157, 6.122], [10.247, 2.321, 16.125], [0.872, 4.605, 9.383], [3.625, 4.202, 6.223], [1.872, 6.428, 7.622], [8.32, 6.054, 12.818], [7.8, 8.426, 9.474], [4.193, 8.76, 10.699], [5.643, 4.815, 9.747], [1.83, 8.888, 12.526], [3.558, 1.579, 7.992], [3.666, 2.724, 5.533], [8.445, 0.74, 17.284], [5.102, 9.638, 9.597], [3.94, 6.519, 12.326], [4.324, 0.111, 5.918], [2.386, 6.914, 6.138], [5.187, 4.408, 6.59], [7.48, 7.823, 8.025], [4.531, 6.434, 13.866], [4.714, 9.126, 6.463], [2.556, 3.998, 7.446], [5.658, 5.286, 13.97], [10.235, 3.441, 14.851], [9.103, 6.285, 11.427], [9.199, 9.612, 12.594], [6.7, 4.818, 6.967], [1.29, 4.928, 7.858], [5.107, 1.004, 15.993], [8.817, 9.687, 9.377], [6.43, 5.872, 26.479], [1.18, 8.626, 24.718], [4.596, 5.699, 22.402], [1.172, 5.898, 24.527], [6.11, 7.14, 22.195], [0.862, 7.443, 20.842], [9.888, 2.411, 19.199], [4.684, 8.628, 24.707], [4.683, 0.653, 24.522], [6.431, 0.622, 26.474], [6.57, 9.955, 22.916], [2.928, 5.873, 26.473], [9.933, 9.746, 25.016], [8.178, 1.909, 26.111], [6.7, 8.291, 19.195], [8.179, 7.158, 26.109], [1.394, 6.01, 22.208], [3.21, 7.017, 21.876], [1.322, 4.96, 20.402], [4.68, 1.911, 26.105], [4.679, 3.376, 24.716], [4.656, 0.53, 22.467], [8.438, 7.584, 21.172], [9.93, 8.311, 26.543], [7.41, 9.215, 14.678], [9.941, 3.739, 20.618], [6.428, 8.313, 26.53], [6.742, 8.777, 21.168], [4.68, 7.163, 26.1], [2.858, 4.695, 22.889], [6.428, 3.063, 26.54], [6.129, 1.893, 22.163], [1.176, 3.374, 24.716], [9.927, 5.869, 26.479], [8.186, 8.623, 24.718], [1.34, 0.919, 22.419], [9.925, 4.493, 25.009], [9.927, 3.061, 26.536], [5.052, 9.932, 20.772], [6.48, 4.658, 22.863], [7.989, 6.044, 22.391], [2.927, 4.494, 25.009], [9.923, 0.089, 22.696], [2.933, 8.312, 26.53], [2.555, 4.604, 16.117], [9.933, 0.62, 26.488], [8.053, 6.713, 19.085], [3.264, 1.817, 22.006], [2.928, 3.062, 26.536], [2.933, 9.745, 25.005], [8.186, 0.647, 24.531], [4.681, 5.898, 24.523], [2.636, 3.401, 17.651], [1.178, 1.909, 26.108], [2.934, 0.621, 26.472], [0.777, 2.657, 21.641], [6.473, 2.572, 19.152], [7.863, 10.479, 20.675], [6.511, 3.433, 20.947], [6.43, 4.494, 25.01], [8.177, 3.369, 24.716], [1.177, 7.16, 26.107], [9.904, 5.216, 22.511], [8.453, 2.761, 21.641], [8.177, 5.897, 24.527], [0.721, 6.54, 18.973], [9.666, 0.2, 14.816], [2.894, 9.934, 22.857], [1.176, 0.651, 24.527], [1.363, 0.16, 20.57], [6.437, 9.746, 25.005], [8.089, 0.951, 22.447], [9.683, 8.066, 14.801], [7.482, 3.742, 12.971], [0.445, 10.444, 17.065], [2.892, 8.886, 20.283], [0.428, 0.726, 12.312], [3.373, 3.325, 12.678], [2.628, 1.162, 16.485], [4.159, 9.945, 13.409], [5.976, 0.354, 18.299], [5.167, 7.845, 14.249], [1.369, 7.996, 15.788], [8.265, 3.565, 17.465], [7.506, 6.837, 15.078], [0.086, 2.531, 10.921], [9.632, 7.777, 18.492], [2.939, 9.59, 15.339], [1.902, 8.068, 18.295], [9.628, 5.198, 19.006], [9.738, 2.726, 13.527], [7.365, 5.915, 17.442], [9.897, 10.252, 19.352], [3.68, 0.74, 18.588], [1.336, 5.82, 17.092], [6.782, 3.061, 15.545], [4.028, 3.287, 15.33], [2.855, 2.966, 19.981], [4.752, 4.439, 20.793], [7.707, 5.1, 20.557], [4.74, 6.208, 9.849], [1.315, 3.877, 14.752]]}, "structure_after_r2SCAN": {"cell_angstrom": [10.5, 10.5, 32.0], "elements": "O O Si O O O O Si O O O Si O O O Si O Si Si O O O O O O O Si O Si Si O O O Si O O Si O Si O Si O O O O Si O O Si O Si O O O O Si O O Si O O Si Si O O Si Si O Si Si O O O O Hf O O O O O O O O O Hf Hf O Hf Hf O O Hf O Hf O O O Hf O Hf Hf O O O O O O Hf Hf O O O Hf Hf O O Hf O Hf O O Hf O O O Hf O O O O Hf Hf O Hf O O O Hf O O O O Hf Hf O Ac O Ac Ac Ac Ac Ac Ac O Ac Ac Ac O O O O O O O Ac O O O O Ac O O O O", "tags": "100010011000011001001011001001101010111110011001111100111000010011110011221211122212221211122112112121212221221112121211222212211112221121112121111111111111111111111111111111", "positions_angstrom": [[6.53, 9.185, 10.112], [10.329, 9.98, 5.682], [3.38, 1.358, 6.385], [6.757, 5.049, 8.579], [0.782, 9.29, 10.176], [6.169, 8.656, 5.882], [4.841, 9.188, 8.064], [8.9, 9.725, 13.771], [2.332, 7.13, 10.555], [3.032, 5.545, 5.457], [8.821, 7.913, 5.758], [7.364, 7.682, 6.425], [7.902, 3.769, 6.61], [8.253, 7.243, 10.373], [3.093, 2.202, 10.709], [0.332, 0.782, 6.5], [10.494, 8.426, 7.79], [4.068, 2.106, 9.438], [10.331, 9.633, 8.879], [9.469, 2.91, 8.606], [0.049, 6.99, 11.529], [4.723, 3.605, 9.206], [6.067, 4.372, 11.199], [5.073, 0.81, 9.819], [10.488, 4.592, 6.902], [1.016, 7.548, 5.491], [10.145, 3.67, 9.892], [3.54, 8.05, 6.119], [9.413, 3.357, 7.045], [3.918, 7.243, 10.77], [2.882, 1.506, 13.627], [0.295, 0.471, 8.104], [9.517, 4.872, 15.26], [10.304, 8.426, 6.16], [9.175, 4.77, 10.682], [1.853, 0.997, 6.064], [1.209, 8.087, 11.273], [3.4, 6.18, 14.641], [9.807, 0.982, 16.042], [5.7, 2.24, 13.481], [5.685, 2.555, 15.107], [9.912, 2.078, 6.178], [6.963, 6.157, 6.122], [10.4, 2.53, 15.958], [0.877, 4.619, 9.374], [3.625, 4.202, 6.223], [1.872, 6.428, 7.622], [8.401, 6.068, 12.745], [7.793, 8.462, 9.459], [4.165, 8.874, 10.617], [5.626, 4.84, 9.74], [1.73, 8.816, 12.606], [3.558, 1.579, 7.992], [3.666, 2.724, 5.533], [8.67, 0.964, 17.202], [5.117, 9.71, 9.571], [4.271, 6.789, 12.284], [4.324, 0.111, 5.918], [2.386, 6.914, 6.138], [5.187, 4.408, 6.59], [7.48, 7.823, 8.025], [4.777, 6.508, 13.823], [4.714, 9.126, 6.463], [2.556, 3.998, 7.446], [5.84, 5.307, 13.867], [10.495, 3.7, 14.737], [9.119, 6.297, 11.335], [9.422, 9.965, 12.297], [6.7, 4.818, 6.967], [1.29, 4.928, 7.858], [5.392, 1.114, 15.836], [8.812, 9.706, 9.328], [6.779, 6.335, 26.336], [1.528, 9.089, 24.575], [4.936, 6.1, 22.227], [1.52, 6.361, 24.384], [6.477, 7.524, 22.109], [1.155, 7.804, 20.659], [10.256, 2.712, 19.086], [5.032, 9.091, 24.563], [5.031, 1.116, 24.378], [6.779, 1.085, 26.331], [6.941, 10.316, 22.783], [3.276, 6.336, 26.33], [10.281, 10.209, 24.873], [8.527, 2.372, 25.968], [6.928, 8.566, 19.083], [8.527, 7.621, 25.965], [1.737, 6.379, 21.952], [3.578, 7.36, 21.557], [1.653, 5.306, 20.223], [5.028, 2.374, 25.962], [5.027, 3.84, 24.573], [5.008, 0.88, 22.311], [8.778, 7.916, 21.001], [10.278, 8.774, 26.4], [7.327, 9.499, 14.019], [10.303, 4.036, 20.464], [6.776, 8.776, 26.387], [7.108, 9.123, 21.023], [5.028, 7.626, 25.957], [3.218, 5.14, 22.785], [6.776, 3.526, 26.397], [6.496, 2.242, 22.091], [1.524, 3.837, 24.572], [10.276, 6.332, 26.336], [8.534, 9.086, 24.575], [1.675, 1.238, 22.233], [10.274, 4.956, 24.865], [10.275, 3.524, 26.393], [5.423, 10.29, 20.647], [6.815, 5.041, 22.752], [8.338, 6.404, 22.221], [3.275, 4.957, 24.865], [10.272, 0.408, 22.674], [3.282, 8.775, 26.386], [2.827, 4.81, 16.073], [10.282, 1.083, 26.344], [8.25, 6.96, 18.917], [3.616, 2.135, 21.829], [3.276, 3.525, 26.392], [3.281, 10.208, 24.862], [8.534, 1.11, 24.387], [5.03, 6.361, 24.38], [2.669, 3.516, 17.516], [1.527, 2.372, 25.964], [3.283, 1.084, 26.329], [1.152, 3.006, 21.525], [6.728, 2.893, 19.086], [8.292, 10.769, 20.53], [6.818, 3.775, 20.849], [6.778, 4.957, 24.867], [8.525, 3.832, 24.573], [1.525, 7.623, 25.964], [10.256, 5.584, 22.401], [8.792, 3.115, 21.499], [8.526, 6.36, 24.384], [0.95, 6.914, 18.774], [9.366, 0.628, 14.552], [3.247, 10.305, 22.741], [1.524, 1.114, 24.384], [1.615, 0.467, 20.429], [6.785, 10.209, 24.862], [8.466, 1.283, 22.256], [9.659, 8.51, 14.604], [7.728, 3.704, 12.831], [0.555, 10.578, 16.545], [3.237, 9.291, 19.985], [0.88, 0.863, 12.198], [3.702, 3.5, 12.682], [2.807, 1.313, 16.24], [4.918, 10.083, 13.629], [6.255, 0.646, 18.191], [5.434, 7.821, 14.45], [1.53, 8.217, 15.356], [8.573, 3.791, 17.384], [7.742, 6.977, 14.924], [0.04, 2.501, 10.842], [9.783, 8.007, 18.226], [3.282, 9.663, 15.287], [1.867, 8.634, 18.163], [9.9, 5.517, 18.922], [10.096, 3.038, 13.364], [7.559, 6.117, 17.331], [10.27, 10.364, 19.01], [3.932, 0.98, 18.491], [1.793, 6.205, 17.038], [7.092, 3.193, 15.506], [4.341, 3.474, 15.376], [3.198, 3.247, 19.767], [5.079, 4.792, 20.682], [7.966, 5.445, 20.44], [4.743, 6.251, 9.785], [1.588, 4.079, 14.75]]}, "run_times": ["melt and quench of 2 cells with the learned potential PET-MAD, 64 runs (174 atoms): 2,699 to 5,147 s each on 4 vCPUs (AMD EPYC, Intel Xeon).", "r²SCAN relaxation, 128 runs (174 atoms): 419 to 4,135 s each on 16 vCPUs (AMD EPYC, Intel Xeon).", "a step, with no result as it stopped with an error, 8 runs: 7 to 9 s each on 16 vCPUs (AMD EPYC, Intel Xeon)."]}